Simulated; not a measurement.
{"formula": "CuGaS2", "space_group": "I-42d", "property": "the optical frequencies, with the atoms that move in each", "method": {"name": "lattice dynamics at Γ, starting from the crystal as relaxed in HSE06", "program": "our DFT code", "run_in": "HSE06", "as_run": ["Our DFT code calculated the vibrations at Γ by perturbation theory in HSE06, for the relaxed crystal. The force constants come from a coarser k-mesh than usual, and are corrected by the change that r²SCAN shows between the two."], "in_general": "The harmonic frequencies at the zone centre of the primitive cell are calculated in the ground state's own method and magnetic order, for a metal or an insulator. They leave out the longitudinal shift, anharmonicity and the rest of the zone, so they can't show that a crystal is stable. Against 15 or more crystals' measurements, r²SCAN's and HSE06's highest frequency was typically 2 or 3% off, more if soft. Our DFT code gives the force constants, or VASP the forces on displaced atoms, from which our own scripts take them. The scripts impose the crystal's symmetry and the acoustic sum rule, and find the modes."}, "notes": ["Our DFT code calculated the vibrations at Γ by perturbation theory in HSE06, for the relaxed crystal. The force constants come from a coarser k-mesh than usual, and are corrected by the change that r²SCAN shows between the two."], "structure": {"cell": {"a": 5.362, "c": 10.54}, "sites": [["Cu", "4a", 0, 0, 0], ["Ga", "4b", 0, 0, 0.5], ["S", "8d", 0.2551, 0.25, 0.125]], "relaxed_in": "HSE06", "starting_structure": "a measured one from the Crystallography Open Database"}, "values": {"lowest_optical_vibration_at_Γ_in_cm⁻¹": 81, "highest_vibration_at_Γ_without_the_longitudinal_shift_in_cm⁻¹": 364}, "notes_on_the_results": {"notes": ["Optical vibrations at Γ in cm⁻¹, each with the element that has the largest share of its kinetic energy: 81 (×2, 77% Cu), 99 (53% Cu), 101 (81% Cu), 120 (×2, 51% Ga), 167 (×2, 47% Ga), 202 (69% Ga), 248 (75% S), 258 (×2, 81% S), 284 (100% S), 309 (100% S), 329 (×2, 64% S), 355 (80% S), 357 (100% S), 359 (×2, 82% S), 364 (83% S). In a polar crystal these are the transverse frequencies.", "Each element's frequency in cm⁻¹, if one of its atoms moved in every primitive cell, all in step, with the other atoms held, as a root mean square over sites and directions: Cu 126, Ga 206 and S 294. The root mean square of all the frequencies at Γ, with the three acoustic ones as zero, is 241 cm⁻¹."]}, "run_times": {"this_calculation": ["Our DFT code, HSE06 DFPT Γ-point phonons with their ground state (8 atoms, 32 k-points): 3.6 min on 16 vCPUs (AMD EPYC).", "Our DFT code, r²SCAN DFPT Γ-point phonons with their ground state (8 atoms, 32 k-points): 1.8 min on 4 vCPUs (Intel Xeon).", "Our DFT code, r²SCAN DFPT Γ-point phonons with their ground state (8 atoms, 147 k-points): 3.5 min on 16 vCPUs (Intel Xeon).", "Together these used 2.0 vCPU-hours."]}}